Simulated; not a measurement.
{"formula": "Cs3Ag2VCl9", "space_group": "P-3m1", "property": "magnetic ground state among collinear orders", "method": {"name": "r²SCAN+U+rVV10 (U = 1 eV on V)", "program": "dft", "known_error": "On oxides and halides with a U in our tests, it told rightly whether a magnet has a net moment or is an antiferromagnet in 158 of 184, missed measured ordered moments by 0.3 μB on average, and gave an order to 10 of 11 that really have none. Its competing phases and elements may have used any of our builds. Put on one zero, their energies agreed within 0.13 meV per atom in nine of ten, but about one magnetic run in fifty ended in another state."}, "notes": ["The moments are spins alone, and a site's is that within a sphere whose radius is about 0.4 of its atom's shortest bond.", "A label such as Cl1 counts that element's sites, in the structure's order."], "caution": "Some of these results are doubtful; see the notes after them.", "values": {"magnetic_order": "antiferromagnetic", "kind_of_order_is_decided_in_this_method": true, "net_moment_μB_per_formula_unit": 0.0, "site_moments_μB": {"Ag": [0.21, -0.21], "V": [1.77, -1.77], "Cl1": [0.13, -0.13]}, "list_of_orders": [{"order": "the ground state's order (spins opposed in none of the V–V pairs at 7.22 Å and all at 8.88 Å)", "energy_meV_per_magnetic_atom": -10.5}, {"order": "parallel spins", "energy_meV_per_magnetic_atom": 0}, {"order": "spins opposed in 2/3 of the V–V pairs at 7.22 Å and all at 8.88 Å", "energy_meV_per_magnetic_atom": 35}, {"order": "spins opposed in 2/3 of the V–V pairs at 7.22 Å and none at 8.88 Å", "energy_meV_per_magnetic_atom": 40}]}, "structure": {"cell": {"a": 7.223, "c": 8.884}, "sites": [["Cs", "1a", 0, 0, 0], ["Cs", "2d", "1/3", "2/3", 0.3281], ["Ag", "2d", "1/3", "2/3", 0.8347], ["V", "1b", 0, 0, 0.5], ["Cl", "3e", 0.5, 0, 0], ["Cl", "6i", 0.1576, 0.8424, 0.6548]], "relaxed_in": "r²SCAN+U+rVV10 (U = 1 eV on V)", "starting_structure": "a calculated one from the Alexandria database"}, "ground_state": {"method": "r²SCAN+U+rVV10", "program": "dft", "energy_above_hull_meV_per_atom": 8}, "notes_on_the_results": {"notes": ["By their coarse meshes of k-points, the list's energies can be several meV off.", "Spins are parallel out to 7.22 Å, and opposed in all of the V–V pairs at 8.88 Å and in all at 11.45 Å. The spins form alternating (001) layers, 8.9 Å apart. The pairs that Cl bridges at over 140° are Ag–Cl–Ag at 5.10 Å (180°), all parallel; and Ag–Cl–V at 5.12 Å (179°), half opposed. With its spins parallel, the net moment is 1.00 μB per formula unit, which counts the spin outside the spheres too.", "This is the lowest state found from 13 collinear starts. The list's distances and energies, per V, are from rougher runs with fewer k-points, on the structure relaxed from parallel spins. With the full k-points, and relaxed only where that promised a gain, this state lies 8.3 meV per V below parallel spins. Relaxing this order promised next to no gain, so its structure is the one to which the parallel start relaxed. The list leaves out further states, from +44 up.", "The electrons with a U may settle in several states, and this is the lowest that a search found in this cell. A run that starts from free atoms' orbitals, with high parallel spins, ends instead in another metallic state. That lies 9 meV per atom above the lowest state that a search of the orbitals finds, with both on a starting guess that a learned potential had relaxed and DFT hadn't.", "The ground state's Fermi level lies about 0.1 eV below a gap of about 1.0 eV, with 2 holes between them for every 30 atoms.", "The crystal comes out as a metal with its U, which suits insulators: a U favours moments, and an order of charges or orbitals that would open a gap can be missed."]}}